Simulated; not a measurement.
{"material": "amorphous GeO₂", "defect": "Mn in place of Ge", "method": "These results are calculated by density functional theory, in the hybrid HSE06 unless a key names another functional. The film is modelled by 6 periodic cells, with no surface, which were chosen from 11 for a low energy and a wide gap. First the learned potential PET-MAD-S 1.6 quenched them from the melt at about 60 K/ps, with springs to keep hot anions from pairing. r²SCAN then aged each by keeping whichever of over 100 local disturbances lowered it, and r²SCAN+rVV10 relaxed it to zero stress. Plain r²SCAN then relaxed its atoms once more. Each site is a random Ge atom of a cell. The film only relaxes about the defect, and isn't melted or annealed with it, so an impurity that was there during growth may be bonded otherwise. Our plane-wave PAW DFT code relaxed each charge at fixed volume and spin, first in r²SCAN (500 eV) from distorted starts and from the neighbouring charges' structures, and then in HSE06 (450 eV) from the best of those, at the k-point (¼, ¼, ¼), with Γ too for the band edges. Spin–orbit coupling and zero-point motion are left out. Charged cells have Kumagai and Oba's correction, and vertical levels that of Gake et al., both in our own code, with the film's dielectric constants from perturbation theory in r²SCAN, at Γ in one to three of its cells.", "known_error": "In our tests, mostly on vacancies, H and main-group guests in oxides and nitrides, a site's thermodynamic level in HSE06 moved by 0.05 eV in VASP at the same structures (root mean square), by 0.2 in a cell four times as large, and by 0.2 with 60% more starts, which moved a mean of six sites by 0.1. Most hardly moved, and a few by 1 eV or more. Those starts moved HSE06's vertical levels by 0.4 eV, and formation energies in both HSE06 and r²SCAN by 0.2, apart from two sites in Si₃N₄. Where we compared them, HSE06's gaps of such cells lay from about 1.5 eV under measured ones (SiO₂ and AlN) to about 1 over (Nb₂O₅), so whether a level near an edge is in a real film's gap isn't settled.", "check_against_measurements": "In HSE06, eleven vertical levels in amorphous oxides were 0.9 eV from measured absorption, photoemission and detrapping energies (root mean square), which misses our bar of 0.6, though an absorption also has the attraction that these leave out. The error in a change was 1.2 eV, against 2.1 for predicting none. HSE06's thermodynamic levels in two silicate glasses failed against redox potentials in melts: under 80% of pairs were in order, and changes were worse than predicting none. A melt compensates each charge and these cells don't, and the errors follow the defect's charge, by about 1 eV for each unit.", "definitions": "A level is the Fermi level at which two relaxed charges are equal in energy, whatever barrier lies between them. A vertical level keeps the atoms of its first charge, and has no attraction between electron and hole. Each method's edges are its own highest filled and lowest empty levels of the same cell with nothing added. They can be tail states, and they and the film's own traps can lie on the miscoordinated atoms that a fast quench leaves. U is the level at which a charge gains an electron less that at which it loses one. It is given only at sites where every carrier is on or beside the defect, and the spin on the Mn changes in both steps with no bond between anions made or broken, so its mean needn't be the difference of the mean levels. A carrier counts as spread if under about half of it lies in a sphere of 15 atoms' volume. So small a cell can't hold a shallow, hydrogen-like state. A state with no unpaired electron is spin-restricted. Each method has its own state of each charge, which is the lowest that it found, except that one with a spread carrier has to be 0.7 eV lower to count, and one with a carrier trapped elsewhere 0.5 eV. Charges that weren't tried can be lower, as the film itself can trap further carriers. A bond is any contact within 0.45 Å of the covalent radii's sum that no third atom bridges at over 80°. Formation energies have the Fermi level at the method's own valence edge, and exchange atoms with δ-Mn and Ge. They leave out what the glass itself gained, where undoing the defect shows a gain. If the Mn held all the change, its formal valence would be the charge plus 4.", "charges_tried": ["+1", "0", "−1", "−2"], "sites": 6, "levels": [{"charges": "+1/0", "above_valence_edge_in_hse06_ev": {"mean": 1.79, "standard_deviation": 0.43, "sites": 6}, "below_conduction_edge_in_hse06_ev": {"mean": 3.44, "standard_deviation": 0.48, "sites": 6}, "above_valence_edge_by_site_in_hse06_ev": [1.54, 1.65, 2.65, 1.55, 1.76, 1.56], "above_valence_edge_in_r2scan_ev": {"mean": 1.43, "standard_deviation": 0.37, "sites": 6}}, {"charges": "0/−1", "above_valence_edge_in_hse06_ev": {"mean": 3.04, "standard_deviation": 0.23, "sites": 6}, "below_conduction_edge_in_hse06_ev": {"mean": 2.19, "standard_deviation": 0.24, "sites": 6}, "above_valence_edge_by_site_in_hse06_ev": [3.03, 3.09, 2.73, 2.81, 3.22, 3.34], "above_valence_edge_in_r2scan_ev": {"mean": 2.67, "standard_deviation": 0.22, "sites": 6}}, {"charges": "−1/−2", "above_valence_edge_in_hse06_ev": {"mean": 4.93, "standard_deviation": 0.41, "sites": 6}, "below_conduction_edge_in_hse06_ev": {"mean": 0.29, "standard_deviation": 0.37, "sites": 6}, "above_valence_edge_by_site_in_hse06_ev": [5.53, 4.68, 5.05, 5.15, 4.85, 4.35], "above_valence_edge_in_r2scan_ev": {"mean": 4.32, "standard_deviation": 0.39, "sites": 6}, "notes_on_hse06": ["At 2 of the 6 sites it lies above the conduction edge, so charge −2 is at best metastable."]}], "vertical_levels": [{"from_charge": "+1", "to_charge": "0", "above_valence_edge_in_hse06_ev": {"mean": 3.37, "standard_deviation": 0.7, "sites": 6}, "below_conduction_edge_in_hse06_ev": {"mean": 1.85, "standard_deviation": 0.75, "sites": 6}, "above_valence_edge_by_site_in_hse06_ev": [2.97, 3.07, 4.77, 3.06, 3.34, 3.03]}, {"from_charge": "0", "to_charge": "+1", "above_valence_edge_in_hse06_ev": {"mean": 0.19, "standard_deviation": 0.17, "sites": 6}, "below_conduction_edge_in_hse06_ev": {"mean": 5.03, "standard_deviation": 0.24, "sites": 6}, "above_valence_edge_by_site_in_hse06_ev": [-0.08, 0.34, 0.21, 0.1, 0.4, 0.2], "notes_on_hse06": ["At 1 of the 6 sites it lies within the valence band."]}, {"from_charge": "0", "to_charge": "−1", "above_valence_edge_in_hse06_ev": {"mean": 4.66, "standard_deviation": 0.24, "sites": 6}, "below_conduction_edge_in_hse06_ev": {"mean": 0.57, "standard_deviation": 0.25, "sites": 6}, "above_valence_edge_by_site_in_hse06_ev": [4.66, 4.67, 4.43, 4.34, 4.95, 4.9]}, {"from_charge": "−1", "to_charge": "0", "above_valence_edge_in_hse06_ev": {"mean": 1.36, "standard_deviation": 0.27, "sites": 6}, "below_conduction_edge_in_hse06_ev": {"mean": 3.87, "standard_deviation": 0.25, "sites": 6}, "above_valence_edge_by_site_in_hse06_ev": [1.46, 1.67, 1.36, 1.38, 0.86, 1.41]}, {"from_charge": "−1", "to_charge": "−2", "above_valence_edge_in_hse06_ev": {"mean": 6.27, "standard_deviation": 0.09, "sites": 2}, "below_conduction_edge_in_hse06_ev": {"mean": -1.09, "standard_deviation": 0.06, "sites": 2}, "above_valence_edge_by_site_in_hse06_ev": [null, null, null, null, 6.33, 6.2], "notes_on_hse06": ["At 4 of the 6 sites there is no value, as a carrier lay away from the defect, the orbital nearest the gap wasn't the defect's, the changed state wasn't found on it, or a calculation failed. The mean leaves such sites out.", "At 2 of the 6 sites it lies within the conduction band."]}, {"from_charge": "−2", "to_charge": "−1", "above_valence_edge_in_hse06_ev": {"mean": 3.01, "standard_deviation": 0.42, "sites": 6}, "below_conduction_edge_in_hse06_ev": {"mean": 2.21, "standard_deviation": 0.4, "sites": 6}, "above_valence_edge_by_site_in_hse06_ev": [3.44, 2.76, 3.15, 3.26, 3.19, 2.28]}], "u_by_charge_in_hse06_ev": {"0": {"mean": 1.25, "standard_deviation": 0.6, "sites": 6}, "−1": {"mean": 1.9, "standard_deviation": 0.58, "sites": 6}}, "states_in_hse06": [{"charge": "+1", "sites_by_where_its_carriers_lie": {"on or beside the defect": 6}, "sites_where_it_is_the_lowest_of_the_charges_tried_somewhere_in_the_gap": 6, "sites_by_unpaired_electrons": {"2": 6}, "sites_by_element_with_most_spin": {"Mn": 6}, "spin_on_the_added_Mn_where_the_state_has_unpaired_electrons": {"mean": 1.79, "standard_deviation": 0.05, "sites": 6}, "bonds_of_the_added_Mn": {"O": {"mean_number": 4.2, "mean_length_angstrom": 1.7}}, "formation_energy_in_r2scan_ev": {"mean": -0.61, "standard_deviation": 0.36, "sites": 6}}, {"charge": "0", "sites_by_where_its_carriers_lie": {"on or beside the defect": 6}, "sites_where_it_is_the_lowest_of_the_charges_tried_somewhere_in_the_gap": 6, "sites_by_unpaired_electrons": {"3": 6}, "sites_by_element_with_most_spin": {"Mn": 6}, "spin_on_the_added_Mn_where_the_state_has_unpaired_electrons": {"mean": 2.76, "standard_deviation": 0.04, "sites": 6}, "bonds_of_the_added_Mn": {"O": {"mean_number": 4.2, "mean_length_angstrom": 1.77}}, "formation_energy_in_r2scan_ev": {"mean": 0.82, "standard_deviation": 0.1, "sites": 6}}, {"charge": "−1", "sites_by_where_its_carriers_lie": {"on or beside the defect": 6}, "sites_where_it_is_the_lowest_of_the_charges_tried_somewhere_in_the_gap": 6, "sites_by_unpaired_electrons": {"4": 6}, "sites_by_element_with_most_spin": {"Mn": 6}, "spin_on_the_added_Mn_where_the_state_has_unpaired_electrons": {"mean": 3.69, "standard_deviation": 0.03, "sites": 6}, "bonds_of_the_added_Mn": {"O": {"mean_number": 4.2, "mean_length_angstrom": 1.89}}, "formation_energy_in_r2scan_ev": {"mean": 3.49, "standard_deviation": 0.18, "sites": 6}}, {"charge": "−2", "sites_by_where_its_carriers_lie": {"on or beside the defect": 6}, "sites_where_it_is_the_lowest_of_the_charges_tried_somewhere_in_the_gap": 4, "sites_by_unpaired_electrons": {"5": 6}, "sites_by_element_with_most_spin": {"Mn": 6}, "spin_on_the_added_Mn_where_the_state_has_unpaired_electrons": {"mean": 4.62, "standard_deviation": 0.02, "sites": 6}, "bonds_of_the_added_Mn": {"O": {"mean_number": 4.0, "mean_length_angstrom": 2.04}}, "formation_energy_in_r2scan_ev": {"mean": 7.82, "standard_deviation": 0.29, "sites": 6}}], "film": {"cells": 6, "atoms_in_a_cell": {"Ge": 36, "O": 72}, "atoms_of_all_its_cells_by_number_of_bonds_in_r2scan": {"Ge": {"4": 215, "5": 1}, "O": {"2": 431, "3": 1}}, "density_in_r2scan_rvv10_g_per_cm3": 3.62, "static_dielectric_constant_in_r2scan": 5.36, "electronic_dielectric_constant_in_r2scan": 2.6, "gap_in_hse06_ev": 5.22, "gap_in_r2scan_ev": 3.94, "cells_found_to_trap_one_hole_stably_with_nothing_added_in_hse06": "6 of 6", "level_of_that_hole_above_valence_edge_in_hse06_ev": {"mean": 0.5, "standard_deviation": 0.11, "sites": 6}, "cells_found_to_trap_one_electron_stably_with_nothing_added_in_hse06": "1 of 6"}, "run_times": ["a batch of r²SCAN relaxations in our DFT code, 104 runs (108 atoms): 17 to 1,071 s each on 16 vCPUs (AMD EPYC).", "a batch of r²SCAN single points in our DFT code, 6 runs (108 atoms): 11 to 20 s each on 16 vCPUs (AMD EPYC).", "a batch of HSE06 relaxations in our DFT code, 36 runs (108 atoms): 87 to 889 s each on 16 vCPUs (AMD EPYC, Intel Xeon).", "a batch of HSE06 single points in our DFT code, 12 runs (108 atoms): 38 to 2,223 s each on 16 vCPUs (AMD EPYC)."]}